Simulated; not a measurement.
{"formula": "LiTl2CuCl4", "space_group": "Fddd", "property": "Bader charges", "method": {"name": "r²SCAN+rVV10, with Bader's analysis of the density", "program": "our DFT code", "known_error": "In our tests on over 100 crystals, our DFT code's and VASP's mean charges of an element differed by 0.01 e in the median, and by about 0.3 e at most, in perchlorates, where our DFT code's match a calculation with all the electrons."}, "notes": ["A Bader charge is not an oxidation state: in a salt it's usually smaller, and in an alloy it also counts how the atoms share the space.", "Our own script averages the atoms' charges, and gives any maximum of the density on a bond between two like atoms of a non-metal or metalloid to those atoms.", "The values leave out spin–orbit coupling.", "The remaining notes are on the crystal's structure and ground state.", "r²SCAN binds monovalent Cu in halides too weakly against divalent Cu and the metal, by 0.3 to 0.5 eV for each Cu atom in our tests against measurement. So it makes the real CuCl, CuBr and CuI unstable, and halides with less Cu too stable.", "r²SCAN+rVV10 puts Cu's and Ag's filled d levels too high, so such a compound's gap is typically 1 to 2 eV too narrow, and can close.", "With spin–orbit coupling a gap in r²SCAN+rVV10 is usually too narrow, so it needn't be nearer the real one than the gap without."], "structure": {"origin_choice": 2, "cell": {"a": 5.474, "b": 12.597, "c": 22.643}, "sites": [["Li", "8a", 0.125, 0.125, 0.125], ["Tl", "16g", 0.125, 0.125, 0.3038], ["Cu", "8b", 0.125, 0.125, 0.625], ["Cl", "32h", 0.1196, 0.2689, 0.4313]], "relaxed_in": "r²SCAN+rVV10", "starting_structure": "a calculated one from the Alexandria database"}, "values": {"mean_charges_e": {"Li": 0.88, "Tl": 0.75, "Cu": 0.6, "Cl": -0.75}, "mean_basin_volumes_Å3": {"Li": 3.2, "Tl": 31.0, "Cu": 14.0, "Cl": 29.0}}, "ground_state": {"method": "r²SCAN+rVV10", "program": "our DFT code", "energy_above_hull_meV_per_atom": 50, "magnetic_order": "none"}, "run_times": {"this_property": ["Our DFT code, r²SCAN+rVV10 single point with Bader charges (16 atoms, 160 k-points): 22 s on 16 vCPUs (Intel Xeon)."]}}